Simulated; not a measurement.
{"material": "amorphous Si₇₁P₁₉Sr₁₀ oxide", "family": "silicate glasses and oxynitrides", "design": {"base": "Si", "second": "P", "second_percent": 19, "third": "Sr", "third_percent": 10, "fourth": null, "fourth_percent": 0, "nitrogen": 0}, "nominal_atomic_percent": {"O": 66.61, "P": 6.34, "Si": 23.71, "Sr": 3.34}, "method": "One cell of this glass, which learned potentials quenched from the melt and DFT then relaxed. One cell's values scatter about the glass's. Springs kept the hot anions from pairing. So fast a quench leaves more disorder than a real glass has, and the composition may really crystallise or unmix. VASP then calculated the cells in r²SCAN+rVV10 at one k-point, without spin. A cell counts as relaxed if no force is over 0.15 eV/Å. A learned potential proposes how the ions follow a strain or a field, and directions in which it slides are pinned. That can leave one cell's modulus a fifth too high. The moduli are Voigt's averages, an upper bound. Neighbours are counted within 1.32 times the cation's usual distance to its three nearest anions, and their means are over the cations. The mean bond length averages each kind of bond's median. The formation energy is from the elements' crystals and molecules, whose runs had their own cutoff and k-meshes, with no correction. The electrons' responses are plain r²SCAN's. The spectrum is of independent electrons on a finer mesh, with the empty bands raised by HSE06's shift. Tauc's line is fitted where α is 30,000 to 200,000 per cm, and no gap is given where it ends well below the cells' lowest transitions. The index is at 633 nm, from ε∞ in a finite field, with that spectrum's dispersion.", "check_against_measurements": {"summary": "Against measurements on dense films and bulk glasses of oxides and oxynitrides, this method's mean error, and its root-mean-square error in a change, were: density 1% low and 5% (45 cases); Young's modulus 18% low and 21% (29 cases); index 1% high and 3% (34 cases); dielectric constant κ 3% low and 37% (76 cases); Tauc gap 13% low and 23% (31 cases, and 1 with no value). Over amorphous materials of all sorts, they were 1% high and 2% for 50 bond lengths, and 1% high and 13% for 53 coordination numbers. No formation energy or thermal conductivity was compared.", "properties": {"density": {"bar": "met", "least_change_taken_as_resolved": "12%"}, "Young's modulus": {"bar": "missed, with an error in a change of 21% (23% among films), against a bar of 11% and 64% for predicting no change", "least_change_taken_as_resolved": "26%"}, "refractive index": {"bar": "missed, with an error in a change of 4.1% among films, against a bar of 3.5% and 19% for predicting no change", "least_change_taken_as_resolved": "7%"}, "dielectric constant κ": {"bar": "missed, with an error in a change of 37% (45% among films), against a bar of 15% and 90% for predicting no change", "least_change_taken_as_resolved": "57%"}, "Tauc gap": {"bar": "missed, with an error in a change of 23%, against a bar of 9% and 39% for predicting no change", "least_change_taken_as_resolved": "26%"}, "mean bond length": {"bar": "missed, with an error in a change of 2.7% among films, against a bar of 2% and 22% for predicting no change", "least_change_taken_as_resolved": "4%"}, "mean coordination number": {"bar": "missed, with an error in a change of 13% (15% among films), against a bar of 10% and 69% for predicting no change", "least_change_taken_as_resolved": "17%"}}}, "atoms_in_the_cell": {"O": 66, "P": 6, "Si": 24, "Sr": 3}, "density_g_per_cm3": 2.532, "youngs_modulus_gpa": 69.784, "mean_coordination": 4.273, "mean_bond_length_angstrom": 1.736, "formation_energy_ev_per_atom": -2.867, "static_dielectric_constant": 4.716, "refractive_index": 1.504, "tauc_gap_ev": 7.299, "bulk_modulus_gpa": 41.614, "shear_modulus_gpa": 28.588, "electronic_dielectric_constant": 2.238, "hse06_gap_between_levels_at_gamma_ev": 6.033, "failures": [], "structure_from_the_learned_potential": {"cubic_cell_side_angstrom": 11.296, "positions_angstrom": {"O": [[6.756, 3.836, 7.359], [8.879, 2.563, 0.496], [8.703, 10.867, 6.32], [5.805, 6.146, 2.31], [0.181, 2.791, 10.631], [8.679, 3.29, 3.08], [7.669, 3.773, 9.845], [10.563, 8.354, 8.025], [3.582, 7.285, 11.154], [0.743, 10.458, 2.765], [9.385, 1.499, 7.489], [3.46, 1.338, 4.444], [3.247, 6.761, 3.123], [1.271, 0.092, 0.336], [4.068, 10.0, 11.169], [7.694, 4.995, 0.931], [9.509, 2.081, 5.087], [0.088, 4.894, 5.933], [6.687, 9.81, 10.748], [5.334, 7.766, 4.329], [10.531, 5.393, 0.411], [3.124, 11.249, 2.259], [0.977, 4.419, 3.607], [5.348, 0.843, 10.643], [4.697, 8.534, 1.914], [5.797, 5.595, 9.03], [10.334, 11.073, 4.558], [4.383, 10.245, 4.5], [6.213, 2.856, 0.467], [0.896, 0.539, 9.045], [10.184, 0.866, 2.08], [6.177, 6.933, 11.143], [5.315, 2.958, 9.379], [7.958, 11.008, 8.92], [4.698, 2.72, 6.209], [7.862, 0.93, 3.708], [7.176, 9.751, 3.008], [9.137, 8.891, 10.083], [9.015, 6.081, 9.663], [2.071, 3.272, 5.556], [2.611, 1.366, 7.119], [3.75, 2.628, 0.038], [11.109, 7.299, 10.302], [2.97, 8.231, 5.356], [9.64, 9.578, 2.365], [5.057, 10.258, 8.767], [2.172, 9.008, 1.196], [5.519, 0.542, 2.756], [7.743, 0.331, 1.19], [7.982, 7.578, 1.675], [8.764, 7.849, 4.216], [4.603, 7.667, 9.007], [7.075, 2.86, 4.994], [2.211, 3.961, 9.662], [0.823, 7.371, 4.004], [0.221, 0.761, 6.451], [0.184, 9.633, 10.055], [11.251, 4.968, 9.306], [2.39, 5.663, 5.333], [10.021, 0.356, 10.842], [7.048, 8.565, 8.444], [6.699, 1.204, 7.107], [1.984, 4.504, 0.961], [5.178, 8.872, 6.634], [4.267, 5.056, 10.795], [0.642, 2.907, 8.111]], "P": [[10.54, 8.547, 9.484], [1.27, 4.553, 5.086], [8.316, 2.361, 4.164], [5.145, 2.344, 10.773], [10.311, 5.851, 10.292], [0.708, 3.584, 9.495]], "Si": [[3.69, 8.647, 0.655], [6.422, 4.168, 8.886], [10.491, 10.794, 3.024], [0.244, 11.254, 10.388], [4.477, 8.811, 5.219], [3.228, 2.159, 5.824], [7.739, 9.533, 9.529], [8.128, 0.51, 7.528], [2.298, 7.055, 4.469], [2.997, 4.158, 11.124], [7.039, 0.006, 2.643], [1.83, 10.56, 1.619], [9.173, 0.976, 0.791], [4.803, 7.245, 2.904], [1.064, 1.361, 7.658], [9.945, 0.673, 5.947], [5.3, 10.543, 10.326], [4.117, 0.187, 3.512], [6.296, 2.613, 6.419], [7.683, 3.608, 0.148], [5.438, 8.755, 8.192], [8.39, 8.611, 2.907], [6.954, 6.437, 1.169], [4.895, 6.498, 10.19]], "Sr": [[1.092, 6.681, 1.63], [11.095, 3.386, 1.807], [10.343, 7.212, 5.754]]}}, "structure_relaxed_by_dft": {"cubic_cell_side_angstrom": 11.263, "positions_angstrom": {"O": [[6.76, 3.813, 7.312], [8.88, 2.567, 0.485], [8.672, 10.831, 6.318], [5.75, 6.108, 2.26], [0.232, 2.758, 10.628], [8.663, 3.309, 3.069], [7.656, 3.743, 9.798], [10.508, 8.298, 8.042], [3.543, 7.241, 11.047], [0.731, 10.398, 2.766], [9.337, 1.514, 7.474], [3.425, 1.348, 4.401], [3.22, 6.754, 3.152], [1.278, 0.084, 0.343], [4.006, 9.953, 11.084], [7.665, 4.985, 0.915], [9.472, 2.088, 5.068], [0.08, 4.884, 5.954], [6.645, 9.772, 10.744], [5.358, 7.759, 4.268], [10.506, 5.346, 0.458], [3.115, 11.175, 2.249], [0.959, 4.478, 3.613], [5.306, 0.83, 10.618], [4.648, 8.487, 1.858], [5.766, 5.562, 8.968], [10.293, 11.054, 4.544], [4.417, 10.243, 4.479], [6.207, 2.831, 0.451], [0.926, 0.523, 9.013], [10.162, 0.857, 2.061], [6.162, 6.931, 11.072], [5.307, 2.928, 9.336], [7.942, 10.985, 8.931], [4.677, 2.73, 6.162], [7.858, 0.938, 3.657], [7.119, 9.745, 2.975], [9.126, 8.874, 10.111], [8.965, 6.051, 9.717], [2.047, 3.277, 5.52], [2.611, 1.373, 7.085], [3.74, 2.621, 0.033], [11.072, 7.258, 10.313], [3.033, 8.221, 5.38], [9.585, 9.551, 2.351], [5.075, 10.233, 8.714], [2.128, 8.939, 1.174], [5.495, 0.591, 2.714], [7.723, 0.338, 1.146], [7.929, 7.566, 1.66], [8.684, 7.837, 4.208], [4.608, 7.645, 8.933], [7.043, 2.827, 4.953], [2.209, 4.001, 9.65], [0.816, 7.394, 4.072], [0.211, 0.775, 6.435], [0.205, 9.587, 10.03], [11.187, 4.93, 9.32], [2.379, 5.665, 5.364], [10.005, 0.351, 10.785], [7.072, 8.533, 8.443], [6.659, 1.187, 7.084], [2.001, 4.499, 0.992], [5.283, 8.865, 6.577], [4.304, 5.028, 10.788], [0.657, 2.905, 8.111]], "P": [[10.513, 8.506, 9.496], [1.254, 4.573, 5.095], [8.293, 2.362, 4.133], [5.131, 2.328, 10.734], [10.271, 5.818, 10.315], [0.721, 3.576, 9.495]], "Si": [[3.637, 8.594, 0.599], [6.412, 4.141, 8.837], [10.449, 10.755, 3.014], [0.263, 11.212, 10.353], [4.534, 8.806, 5.187], [3.208, 2.169, 5.786], [7.727, 9.506, 9.547], [8.091, 0.506, 7.526], [2.297, 7.07, 4.517], [3.01, 4.162, 11.112], [7.009, 0.031, 2.597], [1.815, 10.493, 1.615], [9.159, 0.977, 0.763], [4.771, 7.22, 2.873], [1.07, 1.363, 7.637], [9.903, 0.683, 5.937], [5.266, 10.503, 10.285], [4.11, 0.202, 3.483], [6.271, 2.595, 6.381], [7.673, 3.597, 0.137], [5.47, 8.729, 8.144], [8.324, 8.597, 2.892], [6.915, 6.421, 1.139], [4.884, 6.475, 10.126]], "Sr": [[1.06, 6.629, 1.713], [11.099, 3.338, 1.832], [10.228, 7.168, 5.772]]}}, "run_times": ["melt and quench on the learned potential PET-MAD-S 1.6 (with VASP's single points, to correct its pressure), 6 runs (96 to 99 atoms): 5,105 to 5,728 s each on 4 vCPUs (AMD EPYC).", "r²SCAN+rVV10 relaxation in VASP, 6 runs (96 to 99 atoms): 300 to 1,706 s each on 16 vCPUs (AMD EPYC, Intel Xeon).", "r²SCAN response to a field in VASP, 4 runs (96 to 99 atoms): 1,014 to 1,768 s each on 16 vCPUs (AMD EPYC, Intel Xeon).", "r²SCAN response to a field in VASP (again, by damped steps, as the Born charges had missed their sum rule), 2 runs (96 to 99 atoms): 2,434 to 2,601 s each on 16 vCPUs (AMD EPYC).", "r²SCAN+rVV10 force constants in VASP, 4 runs (96 to 99 atoms): 698 to 937 s each on 16 vCPUs (AMD EPYC, Intel Xeon).", "r²SCAN+rVV10 elastic constants in VASP, 6 runs (96 to 99 atoms): 814 to 1,401 s each on 16 vCPUs (AMD EPYC, Intel Xeon).", "HSE06 levels in VASP, 4 runs (96 to 99 atoms): 131 to 195 s each on 16 vCPUs (AMD EPYC, Intel Xeon).", "r²SCAN optical spectrum in VASP, 4 runs (96 to 99 atoms): 358 to 763 s each on 16 vCPUs (AMD EPYC, Intel Xeon)."]}